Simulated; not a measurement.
{"film": "amorphous In–Ga–Zn oxide (In:Ga:Zn = 1:4:1)", "defect": "none", "method": "Plane-wave PAW DFT in VASP 6.6.1, with the potentials In_d, Ga_d_GW, Zn, O and H, at 450 eV, in a periodic amorphous cell of about 72 metal atoms, made self-consistent at the one k-point (¼, ¼, ¼). Each run begins with a rough one in PBEsol, which in a charged cell gives a BRMIX warning, as it starts from neutral atoms. Every run is a single point at a structure that r²SCAN relaxed in our DFT code, in a cell that a learned potential had quenched. r²SCAN and LAK are meta-GGAs, and HSE06 is a screened hybrid. A shift is a core electron's binding energy, as XPS sees it, less its element's mean in the perfect cell. An initial-state shift has no hole, and is that of the depth of r²SCAN's 1s level, for the metals too. A shift with the hole comes from the cost in total energy of taking an electron from one atom's O 1s, In 3d, Ga 2p or Zn 2p shell and out of the cell, while the valence electrons relax, without spin, and the atoms and the other core electrons are held. That cost less the 1s level's depth is set against its mean over eight O, or two atoms of that metal, drawn at random from the perfect cell, and the difference is added to the initial-state shift. So a cell's drawn atoms of one element have the same mean shift in every method, and the methods' agreement on the metals is partly by construction. The crystals were relaxed in r²SCAN in VASP, and then run likewise. In, Ga and Zn count as bonded to O within 2.65, 2.35 and 2.5 Å, and to H within 2.45, 2.2 and 2.25, and H to O within 1.3.", "film's_making": "The film is modelled by 8 cubic, periodic and stoichiometric cells of 174 atoms, with no surface and no hydrogen of their own. A learned potential cooled each from a melt, at 10 K/ps from 1,900 to 700 K, at no pressure. r²SCAN relaxed the cells to zero pressure, though a cube keeps a shear stress of about 1 GPa, and aged them: it put a vacancy (neutral, and +2) or a proton at each O, or a hydride beside each metal atom, relaxed, undid that and relaxed again, and kept any form that was over 0.04 eV lower with no O–O or metal–metal bond. A wider search can still find lower ones. A sputtered or ALD film isn't made so, and its structure may differ.", "known_errors": "An initial-state shift can have the wrong sign beside a defect: in our first 450 or so defects, r²SCAN's hole added 0.4 to 1.0 eV at a hydroxyl, and took 0.3 to 1.0 eV from a metal with trapped electrons, 0.2 ± 0.1 from a hydride's metal and 0.1 ± 0.2 from an O beside a vacancy. Beside a charged defect that was alone, with no free carriers, the shifts would be roughly 0.2 eV higher for each positive charge and lower for each negative one, which can be 100% of them, and that isn't added. The few drawn atoms leave the zero of the shifts with a hole unsure by about 0.04 eV, or 8% of a shift of 0.5 eV. In five defects' cells, a cutoff of 600 eV or four k-points moved r²SCAN's shifts by at most 0.01 eV, or 2% of their mean size. Between gases, such shifts were within about 5% of those of PySCF with all electrons, though each metal had only two or three gases. No larger cell was tried, and no second code has repeated a film.", "lab_check": "Against hydroxyls' measured O 1s shifts in eight crystalline hydroxides and oxyhydroxides, r²SCAN's were 14% (0.16 eV) off on average, mostly too small, which passes our bar of 25%. LAK's and HSE06's were 12% off. In amorphous InGaZnO₄, ZnGa₂O₄ and ZnAl₂O₄, seven separations of O 1s from a metal's line, less the same in that metal's own oxide, were 92% (0.23 eV) off in r²SCAN, which misses that bar, though the sources themselves scatter by 0.1 to 0.3 eV. The shifts of metal–metal bonds in GaSe and InSe had the right sign and were 33% too small, but are too few for a test. No shift at a vacancy or a hydride was checked.", "series": "XPS shifts: perfect cells of amorphous In–Ga–Zn oxide (In:Ga:Zn = 1:4:1)", "cell": {"name": "cell 7", "atoms": "In12 Ga48 Zn12 O102", "side_Å": 12.89, "film's_density_g/cm³": 5.53}, "atoms": [{"line": "In 3d of atom 1", "neighbours": "O at 2.08, 2.11, 2.17, 2.28, 2.31 and 2.44 Å; nearest metal Zn at 3.14 Å", "initial-state_shift_in_r²SCAN_eV": 0.07, "shift_with_the_hole_eV": {"r²SCAN": 0.1, "LAK": 0.1, "HSE06": 0.08}}, {"line": "In 3d of atom 4", "neighbours": "O at 2.05, 2.07, 2.12, 2.33 and 2.44 Å; nearest metal Zn at 3.07 Å", "initial-state_shift_in_r²SCAN_eV": 0.67, "shift_with_the_hole_eV": {"r²SCAN": 0.64, "LAK": 0.64, "HSE06": 0.67}}, {"line": "Ga 2p of atom 33", "neighbours": "O at 1.83, 1.85, 1.85, 2.01 and 2.17 Å; nearest metal Ga at 2.93 Å", "initial-state_shift_in_r²SCAN_eV": -0.13, "shift_with_the_hole_eV": {"r²SCAN": -0.14, "LAK": -0.15, "HSE06": -0.15}}, {"line": "Ga 2p of atom 40", "neighbours": "O at 1.83, 1.85, 1.85 and 1.95 Å; nearest metal Ga at 3.07 Å", "initial-state_shift_in_r²SCAN_eV": 0.35, "shift_with_the_hole_eV": {"r²SCAN": 0.37, "LAK": 0.37, "HSE06": 0.38}}, {"line": "Zn 2p of atom 66", "neighbours": "O at 1.85, 1.97, 1.99 and 2.07 Å; nearest metal Ga at 2.79 Å", "initial-state_shift_in_r²SCAN_eV": 0.22, "shift_with_the_hole_eV": {"r²SCAN": 0.21, "LAK": 0.18, "HSE06": 0.21}}, {"line": "Zn 2p of atom 69", "neighbours": "O at 1.91, 1.96, 2.02 and 2.08 Å; nearest metal Ga at 2.80 Å", "initial-state_shift_in_r²SCAN_eV": 0.28, "shift_with_the_hole_eV": {"r²SCAN": 0.29, "LAK": 0.32, "HSE06": 0.28}}, {"line": "O 1s of atom 78", "neighbours_(and_how_many_O_each_metal_has)": "Ga at 1.85 Å (4 O), Ga at 2.01 Å (5 O), In at 2.04 Å (6 O)", "initial-state_shift_in_r²SCAN_eV": -0.36, "shift_with_the_hole_eV": {"r²SCAN": -0.34, "LAK": -0.34, "HSE06": -0.34}}, {"line": "O 1s of atom 80", "neighbours_(and_how_many_O_each_metal_has)": "Ga at 1.91 Å (4 O), Zn at 1.98 Å (4 O), In at 2.12 Å (6 O), In at 2.24 Å (5 O)", "initial-state_shift_in_r²SCAN_eV": 0.53, "shift_with_the_hole_eV": {"r²SCAN": 0.41, "LAK": 0.4, "HSE06": 0.42}}, {"line": "O 1s of atom 101", "neighbours_(and_how_many_O_each_metal_has)": "Ga at 1.84 Å (4 O), Ga at 1.89 Å (4 O), Zn at 1.96 Å (4 O)", "initial-state_shift_in_r²SCAN_eV": 0.1, "shift_with_the_hole_eV": {"r²SCAN": 0.15, "LAK": 0.16, "HSE06": 0.16}}, {"line": "O 1s of atom 122", "neighbours_(and_how_many_O_each_metal_has)": "Ga at 1.82 Å (4 O), Ga at 1.98 Å (5 O), In at 2.22 Å (5 O)", "initial-state_shift_in_r²SCAN_eV": -0.21, "shift_with_the_hole_eV": {"r²SCAN": -0.27, "LAK": -0.26, "HSE06": -0.28}}, {"line": "O 1s of atom 127", "neighbours_(and_how_many_O_each_metal_has)": "Ga at 1.80 Å (4 O), Ga at 1.85 Å (4 O), Ga at 1.93 Å (5 O)", "initial-state_shift_in_r²SCAN_eV": 0.52, "shift_with_the_hole_eV": {"r²SCAN": 0.78, "LAK": 0.78, "HSE06": 0.8}}, {"line": "O 1s of atom 137", "neighbours_(and_how_many_O_each_metal_has)": "Ga at 1.86 Å (4 O), In at 2.05 Å (5 O), In at 2.16 Å (5 O)", "initial-state_shift_in_r²SCAN_eV": 0.17, "shift_with_the_hole_eV": {"r²SCAN": 0.03, "LAK": 0.05, "HSE06": 0.05}}, {"line": "O 1s of atom 150", "neighbours_(and_how_many_O_each_metal_has)": "Ga at 1.91 Å (5 O), Ga at 1.97 Å (6 O), Ga at 2.02 Å (5 O), Zn at 2.17 Å (5 O)", "initial-state_shift_in_r²SCAN_eV": -0.63, "shift_with_the_hole_eV": {"r²SCAN": -0.67, "LAK": -0.69, "HSE06": -0.71}}, {"line": "O 1s of atom 165", "neighbours_(and_how_many_O_each_metal_has)": "Ga at 1.86 Å (5 O), Ga at 1.89 Å (5 O), In at 2.11 Å (5 O)", "initial-state_shift_in_r²SCAN_eV": -0.29, "shift_with_the_hole_eV": {"r²SCAN": -0.27, "LAK": -0.28, "HSE06": -0.28}}], "initial-state_shifts_of_all_its_atoms_in_r²SCAN_eV": {"In": {"atoms": 12, "standard_deviation": 0.35, "least": -0.44, "most": 0.67, "mean_by_neighbours,_where_three_or_more_have_them": {"the 6 with 5 O": -0.04, "the 6 with 6 O": 0.04}}, "Ga": {"atoms": 48, "standard_deviation": 0.26, "least": -0.61, "most": 0.69, "mean_by_neighbours,_where_three_or_more_have_them": {"the 27 with 4 O": 0.05, "the 18 with 5 O": -0.05, "the 3 with 6 O": -0.16}}, "Zn": {"atoms": 12, "standard_deviation": 0.38, "least": -0.55, "most": 0.7, "mean_by_neighbours,_where_three_or_more_have_them": {"the 7 with 4 O": 0.16, "the 5 with 5 O": -0.22}}, "O": {"atoms": 102, "standard_deviation": 0.39, "least": -0.88, "most": 1.22, "mean_by_neighbours,_where_three_or_more_have_them": {"the 3 with Ga2": -0.46, "the 14 with Ga2Zn": -0.11, "the 3 with Ga2Zn2": 0.08, "the 22 with Ga3": 0.16, "the 5 with Ga3Zn": 0.06, "the 3 with Ga4": 0.44, "the 3 with In2Ga": 0.07, "the 4 with In2Ga2": 0.34, "the 6 with In2GaZn": 0.08, "the 17 with InGa2": -0.1, "the 6 with InGa2Zn": 0.28, "the 10 with InGaZn": -0.39}}}, "mean_binding_energy_of_O_1s_less_a_metal_line's,_less_the_same_in_its_crystalline_oxide_eV": {"In 3d, against In₂O₃": {"r²SCAN": 0.31, "LAK": 0.28, "HSE06": 0.27}, "Ga 2p, against β-Ga₂O₃": {"r²SCAN": -0.19, "LAK": -0.18, "HSE06": -0.19}, "Zn 2p, against ZnO": {"r²SCAN": -0.03, "LAK": 0.0, "HSE06": 0.01}}, "mean_seconds_for_one_hole_on_16_vCPUs,_with_the_last_two_starting_from_r²SCAN's_orbitals": {"the start in PBEsol": 452, "r²SCAN": 642, "LAK": 627, "HSE06": 3258}, "run_times": ["r²SCAN ground state, with core levels and field gradients, in VASP (174 atoms): 881 s on 16 vCPUs (AMD EPYC).", "single points with a core hole in r²SCAN, then LAK, then HSE06, in VASP, 14 runs (174 atoms): 3,743 to 12,130 s each on 16 vCPUs (AMD EPYC, Intel Xeon).", "LAK ground state, with core levels and field gradients, in VASP (174 atoms): 673 s on 16 vCPUs (AMD EPYC).", "HSE06 ground state, with core levels and field gradients, in VASP (174 atoms): 3,302 s on 16 vCPUs (Intel Xeon)."]}